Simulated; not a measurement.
{"formula": "Rb3LaU2S6", "space_group": "C2/m", "property": "relaxed structure and formation energy", "method": {"name": "r²SCAN+rVV10", "program": "dft", "known_error": "On compounds of Pa to Cm in our tests, with or without rVV10, it missed over 50 measured formation enthalpies by 0.07 to 0.08 eV per atom and 147 volumes by 2.2% on average. Its competing phases and elements may have used any of our builds. Put on one zero, their energies agreed within 0.13 meV per atom in nine of ten, but about one magnetic run in fifty ended in another state."}, "notes": ["A learned potential took the relaxation's first steps, and DFT finished it. No distortion of lower symmetry was looked for, except any that an order of spins or orbitals brings, so the crystal may be unstable against one.", "The hull is built from a list of measured and predicted phases of these elements, in the same method. Most of those were relaxed by a learned potential and then loosely by DFT, which in a few left the potential's cell as it was.", "In our tests the cohesive energies of Th to Cm missed by up to 1 eV per atom.", "A label such as Rb1 counts that element's sites, in the structure's order.", "The formation energy is relative to bcc Rb, double hcp La, α-U and orthorhombic S₈.", "Our list of phases has no other structure of this formula, so none was compared.", "A partly filled 5f shell has several states in r²SCAN, and a calculation can end in one that is up to 0.1 eV per atom above the lowest, with another gap and another ranking of the magnetic orders.", "The moments on uranium are the spins alone, without the orbital moment, which opposes the spin and is usually as large or larger. The real moments on uranium, and their order, may be quite different, or they may vanish.", "Uranium has no stable isotope, so this crystal is radioactive.", "r²SCAN+rVV10 can choose the wrong magnetic order, or give one to a crystal that really has none."], "structure": {"cell": {"a": 7.286, "b": 12.64, "c": 7.991, "beta": 107.79}, "sites": [["Rb", "2a", 0, 0, 0], ["Rb", "4g", 0, 0.335, 0], ["La", "2d", 0, 0.5, 0.5], ["U", "4h", 0, 0.1668, 0.5], ["S", "4i", 0.2251, 0, 0.698], ["S", "8j", 0.2365, 0.3298, 0.6994]], "relaxed_in": "r²SCAN+rVV10", "before_relaxation": {"source": "a calculated one from the Alexandria database", "space_group": "C2/m", "cell": {"a": 7.209, "b": 12.488, "c": 8.094, "beta": 107.27}, "sites": [["Rb", "2a", 0, 0, 0], ["Rb", "4g", 0, 0.3354, 0], ["La", "2d", 0, 0.5, 0.5], ["U", "4h", 0, 0.1669, 0.5], ["S", "4i", 0.2182, 0, 0.6946], ["S", "8j", 0.2385, 0.3267, 0.6951]]}}, "values": {"formation_energy_eV_per_atom": -1.899, "energy_above_hull_meV_per_atom": 0, "cohesive_energy_eV_per_atom": 5.0, "band_gap_eV": 0.06, "gap_is_direct": false, "least_direct_gap_eV": 0.13, "density_g_per_cm3": 5.04, "volume_Å3_per_atom": 29.2, "magnetic_order": "ferromagnetic", "kind_of_order_is_decided_in_this_method": true, "net_moment_μB_per_formula_unit": 6.0, "dimensions_of_bonding": 3, "is_polar": false, "nearest_neighbours_Å": {"U–S": 2.84, "La–S": 2.91, "Rb–S": 3.31}, "neighbours": {"Rb1": "6 S (2 at 3.31 and 4 at 3.36 Å) [RbS₆ octahedron, angles 77 to 103°]", "Rb2": "6 S (2 at 3.31, 2 at 3.35 and 2 at 3.36 Å) [RbS₆ octahedron, angles 77 to 103°]", "La": "6 S at 2.91 Å [LaS₆ octahedron, angles 85 to 95°]", "U": "6 S (4 at 2.84 and 2 at 2.85 Å) [US₆ octahedron, angles 84 to 94°]", "S1": "2 U at 2.84 Å, 1 La at 2.91 Å and 3 Rb (1 at 3.31 and 2 at 3.35 Å)", "S2": "2 U at 2.84 and 2.85 Å, 1 La at 2.91 Å and 3 Rb (1 at 3.31 and 2 at 3.36 Å)"}, "lowest_mixture_of_other_formulas": [{"formula": "RbUS2", "space_group": "R-3m", "share_of_atoms": 0.667, "formation_energy_eV_per_atom": -1.752, "structure_is_from": "Alexandria"}, {"formula": "RbLaS2", "space_group": "R-3m", "share_of_atoms": 0.333, "formation_energy_eV_per_atom": -2.191, "structure_is_from": "the Materials Project"}], "energy_above_that_mixture_meV_per_atom": 0}, "notes_on_the_results": {"notes": ["Through its 6 S, La shares edges with 6 U. Through its 6 S, U shares edges with 3 La and 3 U. That count leaves out Rb.", "The band gap is indirect, from Γ to the zone-boundary point k = (0.5, 0.5, −0.5). Both edges of the gap belong to the majority spin. The least direct gap within one spin lies at the zone-boundary point k = (0, 1, 0). r²SCAN puts the filled 5f levels of uranium too high and the empty ones too low, so the real gap may be much wider than r²SCAN's. Here k is in the reciprocal axes of the conventional cell.", "Its bands and formation energy have no values with spin–orbit coupling, since the further runs for that didn't find the crystal's gap again, even without the coupling. Those runs have no gap, with the coupling or without it."]}, "run_times": {"relaxation_and_ground_state": ["The learned potential PET-OMat, first guess at the structure, which DFT may not use (12 atoms): 8 s on 4 vCPUs (AMD EPYC).", "r²SCAN+rVV10 single point (12 atoms, 30 k-points, spin-polarised): 17 min on 4 vCPUs (Intel Xeon).", "r²SCAN+rVV10 single point, 15 runs (spin-polarised): from 55 s (12 atoms, 100 k-points, light settings) to 19 min (12 atoms, 384 k-points) on 16 vCPUs, summing to 82 min.", "r²SCAN+rVV10 single point, 3 runs (48 atoms, spin-polarised): from 20 min to 38 min (both of those: 30 k-points) on 32 vCPUs (Intel Xeon), summing to 88 min.", "r²SCAN+rVV10 relaxation, 2 runs (spin-polarised): 8.6 min (12 atoms, 108 k-points, 6 steps) and 29 min (48 atoms, 16 k-points, 4 steps) on 16 vCPUs (Intel Xeon).", "r²SCAN+rVV10 relaxation (48 atoms, 16 k-points, spin-polarised, 4 steps): 44 min on 32 vCPUs (Intel Xeon).", "r²SCAN+rVV10 single point, 5 runs: from 8 s (12 atoms, 100 k-points, light settings) to 4.5 min (24 atoms, 192 k-points, spin-polarised) on 16 vCPUs (Intel Xeon), summing to 8.5 min.", "r²SCAN+rVV10 single point with band energies, 3 runs (12 atoms, spin-polarised): from 7.5 min (100 k-points, bands at 14 k-points) to 17 min (384 k-points, bands at 28 k-points) on 16 vCPUs (Intel Xeon), summing to 39 min.", "r²SCAN+rVV10+SOC single point with band energies (12 atoms, 100 k-points, bands at 14 k-points): 9.7 min on 16 vCPUs (Intel Xeon).", "Together these used 118 vCPU-hours."]}}